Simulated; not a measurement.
{"formula": "Nb5Te8", "space_group": "P312", "property": "electric field gradients and quadrupole couplings", "method": {"name": "r²SCAN+rVV10", "program": "dft", "known_error": "In our tests on 74 crystals, none a known magnet or with a U, 83 quadrupole couplings lay typically 10% from the measured ones, but small ones can be far off, and in four salts with nearly degenerate d orbitals Fe's Mössbauer splittings were mostly 1.6 to 3 times too large."}, "notes": ["The gradients are for atoms at rest. Vzz is the tensor's principal value of largest size. A coupling is the size of eQVzz/h, for the isotope's tabulated quadrupole moment Q (Stone, IAEA, INDC(NDS)-0833, 2021). A site's number counts its element's sites in the structure's order.", "Spin–orbit coupling is left out, which can move the gradients at and beside Te. In our tests it moved some heavy elements' by next to nothing, and Bi's in Bi₂Se₃ by over half.", "The gradients are those of the magnetic state, whose order, uneven filling of the orbitals or slight distortion can give a site a gradient or an asymmetry that the structure's symmetry forbids. Where it makes a site's atoms differ, the largest is given. An NQR line leaves out the hyperfine field of that order, which would split it.", "The remaining notes are on the crystal's structure and ground state.", "r²SCAN+rVV10 can give a metal moments that are too large, or that the real one lacks, and can choose the wrong order."], "caution": "Some of these results are doubtful; see the notes after them.", "values": {"sites": {"Nb1": {"Vzz_1e21_V_per_m2": 0.89, "asymmetry": 0.0, "Vzz_axis": "along c", "isotope": "93Nb", "quadrupole_coupling_size_MHz": 6.88, "highest_NQR_line_MHz": 1.15}, "Nb2": {"Vzz_1e21_V_per_m2": -4.95, "asymmetry": 0.0, "Vzz_axis": "along c", "isotope": "93Nb", "quadrupole_coupling_size_MHz": 38.3, "highest_NQR_line_MHz": 6.39}, "Nb3": {"Vzz_1e21_V_per_m2": -5.39, "asymmetry": 0.0, "Vzz_axis": "along c", "isotope": "93Nb", "quadrupole_coupling_size_MHz": 41.7, "highest_NQR_line_MHz": 6.95}, "Nb4": {"Vzz_1e21_V_per_m2": -4.91, "asymmetry": 0.0, "Vzz_axis": "along c", "isotope": "93Nb", "quadrupole_coupling_size_MHz": 38.0, "highest_NQR_line_MHz": 6.33}, "Nb5": {"Vzz_1e21_V_per_m2": 0.71, "asymmetry": 0.0, "Vzz_axis": "along c", "isotope": "93Nb", "quadrupole_coupling_size_MHz": 5.46, "highest_NQR_line_MHz": 0.91}, "Nb6": {"Vzz_1e21_V_per_m2": -7.15, "asymmetry": 0.0, "Vzz_axis": "along c", "isotope": "93Nb", "quadrupole_coupling_size_MHz": 55.3, "highest_NQR_line_MHz": 9.22}, "Nb7": {"Vzz_1e21_V_per_m2": -4.53, "asymmetry": 0.0, "Vzz_axis": "along c", "isotope": "93Nb", "quadrupole_coupling_size_MHz": 35.1, "highest_NQR_line_MHz": 5.84}, "Nb8": {"Vzz_1e21_V_per_m2": -5.39, "asymmetry": 0.0, "Vzz_axis": "along c", "isotope": "93Nb", "quadrupole_coupling_size_MHz": 41.7, "highest_NQR_line_MHz": 6.95}, "Te1": {"Vzz_1e21_V_per_m2": 4.62, "asymmetry": 0.87}, "Te2": {"Vzz_1e21_V_per_m2": -8.97, "asymmetry": 0.12}, "Te3": {"Vzz_1e21_V_per_m2": -4.91, "asymmetry": 0.95}, "Te4": {"Vzz_1e21_V_per_m2": 3.72, "asymmetry": 0.45}}}, "structure": {"cell": {"a": 6.472, "c": 27.737}, "sites": [["Nb", "1a", 0, 0, 0], ["Nb", "2g", 0, 0, 0.1246], ["Nb", "2g", 0, 0, 0.3783], ["Nb", "2h", "1/3", "2/3", 0.1271], ["Nb", "2h", "1/3", "2/3", 0.2523], ["Nb", "2h", "1/3", "2/3", 0.3771], ["Nb", "2i", "2/3", "1/3", 0.1259], ["Nb", "2i", "2/3", "1/3", 0.3783], ["Te", "6l", 0.0013, 0.3427, 0.0617], ["Te", "6l", 0.0016, 0.3349, 0.5576], ["Te", "6l", 0.3321, 0.0084, 0.1902], ["Te", "6l", 0.3335, 0.0072, 0.6865]], "relaxed_in": "r²SCAN+rVV10", "starting_structure": "a guess, made by putting other elements into another crystal's structure, and relaxing or resizing it with learned potentials"}, "ground_state": {"method": "r²SCAN+rVV10", "program": "dft", "energy_above_hull_meV_per_atom": 20, "magnetic_order": "ferrimagnetic", "kind_of_order_is_decided_in_this_method": false}, "notes_on_the_results": {"notes": ["By Löwdin's projections, Nb3's d orbitals hold 4.42 electrons, and dxy + dx²−y² − (dxz + dyz)/2 − dz² is −0.06, with z along the axis of Vzz; Nb6's d orbitals hold 4.39 electrons, and dxy + dx²−y² − (dxz + dyz)/2 − dz² is −0.15, with z along the axis of Vzz; Nb8's d orbitals hold 4.42 electrons, and dxy + dx²−y² − (dxz + dyz)/2 − dz² is −0.06, with z along the axis of Vzz. These counts move charge from anions to cations, so they compare only between sites with like neighbours, and to about 0.03 electron. A positive imbalance makes Vzz more positive, but uneven p orbitals, which aren't counted, often outweigh it.", "At Te1, Te2, Te3 and Te4, a coarser mesh of k-points may change the gradient by up to a quarter, or by 0.04 × 10²¹ V/m² where it is small.", "Where the asymmetry is near 1, Vzz's sign and axis say little.", "The remaining notes are on the crystal's structure and ground state.", "The magnetic order is undecided, since the lowest states are too close to rank with confidence."]}, "run_times": {"this_property": ["r²SCAN+rVV10 single point with electric field gradients, 2 runs (39 atoms, spin-polarised): 5.1 min (75 k-points) and 5.2 min (128 k-points) on 16 vCPUs.", "r²SCAN+rVV10 single point (39 atoms, 128 k-points, spin-polarised): 4.6 min on 16 vCPUs (AMD EPYC).", "Together these used 4.0 vCPU-hours."]}}